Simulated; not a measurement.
{"formula": "MgGaMoO4", "space_group": "Imma", "property": "surface energy and band edges", "of": {"face": "(1 1 0)", "terminations": ["half a plane of Ga, with MgMoO4 at 1.06 Å beneath it as cut", "half a plane of Ga, with MgMoO4 at 1.06 Å beneath it as cut"]}, "method": {"name": "r²SCAN+U (U = 2.7 eV on Mo) on a slab, with HSE06 for the band edges that are marked so", "program": "dft", "known_error": "Magnets with a gap are untested, and on ten faces of other crystals ionisation energies were on average 0.8 eV too low in r²SCAN and 0.4 eV off in HSE06, and up to 1.7 and 1.1 too low. No slab in those tests had a U."}, "notes": ["The slab was started in the crystal's magnetic order, and no other was tried at the face.", "The band edges are the crystal's own, and leave out the face's states in the gap, which either side may hold.", "The moments are sizes, for each element's outermost atoms, however deep those lie. Each is within a sphere whose radius is about 0.4 of its atom's shortest bond, so a change in that bond at the face changes the value by that alone.", "The cut leaves half of one plane on each side, and a face that ends in a whole plane can have very different values.", "The cut breaks 5.5 Ga–O (1.86 to 1.88 Å), 5.5 Mg–O (2.08 Å) and 5.5 Mo–O (2.13 Å) bonds per nm², for the two new faces together.", "The slab's two sides end in the same planes, but their atoms may lie differently, so its energy and stress are their means, and any pair of numbers has one for each.", "With a U, the d or f electrons at a face may have several states, and no other was sought.", "The slab is bare and stoichiometric. A learned potential (PET-OMat) chose its cut and starting positions, from which r²SCAN+U relaxed it, with its middle held. A reconstruction may have been missed.", "The remaining notes are on the crystal's structure and ground state.", "The gap in r²SCAN+U may be too narrow, but a U on Mo or W can also open a gap in a crystal that is really a metal.", "r²SCAN+U can choose the wrong magnetic order, or give one to a crystal that really has none."], "caution": "Some of these results are doubtful; see the notes after them.", "structure": {"cell": {"a": 5.904, "b": 6.056, "c": 8.593}, "sites": [["Mg", "4a", 0, 0, 0], ["Ga", "4e", 0, 0.25, 0.62], ["Mo", "4c", 0.25, 0.25, 0.25], ["O", "8h", 0, 0.004, 0.7541], ["O", "8i", 0.2413, 0.25, 0.0038]], "relaxed_in": "r²SCAN+U (U = 2.7 eV on Mo)", "starting_structure": "a calculated one from the Alexandria database", "slab": {"atoms": 140, "thickness_A": 21.1, "surface_cell": {"a": 6.03, "b": 12.06, "gamma": 89.1}}}, "values": {"mean_surface_energy_J_per_m2": 1.62, "ionisation_energy_eV": [5.43, 5.63], "electron_affinity_eV": [2.73, 2.93], "ionisation_energy_hse06_eV": [5.26, 5.44], "electron_affinity_hse06_eV": [2.41, 2.59], "filled_surface_states_above_valence_top_eV": 0.58, "empty_surface_states_below_conduction_bottom_eV": 0.98, "mean_tensile_surface_stress_averaged_over_directions_N_per_m": 0.8, "outer_atoms_move_out_from_slab_middle_A": [{"Ga": 0.18}, {"Ga": 0.18}], "moment_within_spheres_of_topmost_atoms_μB": [{"Mo": 0.95}, {"Mo": {"least": 0.94, "greatest": 1.65}}], "their_moment_within_spheres_in_the_crystal_μB": [{"Mo": 1.68}, {"Mo": 1.68}]}, "ground_state": {"method": "r²SCAN+U", "program": "dft", "energy_above_hull_meV_per_atom": 0, "magnetic_order": "antiferromagnetic"}, "notes_on_the_results": {"notes": ["Those differ slightly, which adds to the error of any difference between the runs, and can by itself fail a check.", "Another cut of this face, which the learned potential puts about as low or lower, wasn't calculated to the end or failed a check.", "The remaining notes are on the crystal's structure and ground state.", "A U works against bonds between atoms of Mo or W, and favours moments in their place. In this crystal, atoms of Mo or W have moments, and their polyhedra share edges or faces. Not all such neighbours really bond. But if these do, their moments, their couplings and the gap may be false, and a form with shorter bonds may be more stable. An oxide may also seem much more stable than it is: of 36 with such moments, the U lowered the energy above the hull in 28, and by over 100 meV per atom in 11."]}, "run_times": {"this_property": ["The learned potential PET-OMat, first guess at the structure, which DFT may not use (28 atoms): 13 s on 4 vCPUs (AMD EPYC).", "The learned potential PET-OMat, screening and relaxations of candidate slabs, 4 runs: from 84 s (at most 96 atoms, 1 face) to 6.6 min (at most 96 atoms, 7 faces) on 16 vCPUs (AMD EPYC), summing to 16 min.", "r²SCAN+U single point, 26 runs (spin-polarised): from 8 s (28 atoms, 48 k-points) to 45 min (84 atoms, 45 k-points, cell with vacuum) on 16 vCPUs, summing to 2.0 h.", "r²SCAN+U single point, 3 runs (140 atoms, 45 k-points, spin-polarised, cell with vacuum): 11 to 30 min each on 32 vCPUs (Intel Xeon), summing to 71 min.", "r²SCAN+U relaxation in a fixed cell, 11 runs (spin-polarised, cell with vacuum): from 58 s (56 atoms, 9 k-points, 8 steps) to 46 min (140 atoms, 18 k-points, 5 steps) on 16 vCPUs, summing to 1.7 h.", "r²SCAN+U single point with band energies (140 atoms, 45 k-points, bands at 17 k-points, spin-polarised, cell with vacuum): 35 min on 32 vCPUs (Intel Xeon).", "r²SCAN+U single point with band energies (28 atoms, 24 k-points, bands at 1 k-point, spin-polarised): 13 s on 4 vCPUs (AMD EPYC).", "r²SCAN+U single point with band energies, 4 runs (spin-polarised, cell with vacuum): from 6.9 min (140 atoms, 15 k-points, bands at 18 k-points) to 12 min (140 atoms, 8 k-points, bands at 18 k-points) on 16 vCPUs, summing to 33 min.", "HSE06 single point with band energies (28 atoms, 24 k-points, bands at 1 k-point, spin-polarised): 30 s on 16 vCPUs (AMD EPYC).", "PBEsol+U single point (28 atoms, 15 k-points, spin-polarised): 12 s on 4 vCPUs (AMD EPYC).", "HSE06 single point, 6 runs (spin-polarised): from 29 s (28 atoms, 24 k-points) to 35 min (84 atoms, 6 k-points, cell with vacuum) on 16 vCPUs, summing to 65 min.", "r²SCAN+U single point (140 atoms, 8 k-points, spin-polarised, cell with vacuum): 18 min on 32 vCPUs (Intel Xeon).", "Together these used 156 vCPU-hours.", "These runs were for 5 cuts of its faces together."]}}